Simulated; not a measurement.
{"formula": "Hg2Tl6Te3", "space_group": "P-1", "property": "orbital make-up of the electronic states", "method": {"name": "r²SCAN+rVV10, with Löwdin's projections of the states", "program": "our DFT code", "known_error": "In our tests on 61 crystals, our DFT code and VASP agreed within 0.05 eV on a centre and 1 point on a share nine times in ten, but another choice of orbitals often changes a share by 10 to 60% of itself, and typically moves a centre by 0.1 eV, or by 0.3 for an early metal's d and 0.7 for a metal's p."}, "notes": ["Our DFT code projects the states on free atoms' orbitals, made orthogonal by Löwdin's method, and our own script averages over energy, so counts and shares are approximate.", "A shell's centre is the mean energy of the middle 80% of its filled states, over all its element's atoms, and its marks are the means around their 10% and 90% points. Its count includes its share of the bonds, so a formally empty shell has one too.", "Energies are from the Fermi level, and states are counted down to −17 eV. A shell may have gaps between its marks, so its centre is a mean and needn't be a level. Weight in a distant band can pull a mark far out, and the centre too.", "Densities of states are of both spins, and are converged to about 5%, except beside narrow peaks and in dips. Those at the Fermi level are averaged over about 0.1 eV, so beside a steep edge they take in its tail.", "The rest of the states lies in shells that aren't named, such as most elements' outer s, or in no orbital, as between the atoms. Most metals' empty p shells aren't projected on, so their neighbours' counts and shares take in part of that weight.", "These states are calculated without spin–orbit coupling, which would split Hg 5d, Te 5p and Tl 6p.", "The remaining notes are on the crystal's structure and ground state.", "The crystal's structure is within 0.1 Å of space group C2/m."], "caution": "The crystal's structure or ground state is in some doubt; see the notes after the results.", "values": {"filled_shells": {"Hg 5d": {"electrons_per_atom": 9.9, "centre_eV": -7.41, "lower_mark_eV": -8.0, "upper_mark_eV": -6.8}, "Tl 6s": {"electrons_per_atom": 1.8, "centre_eV": -5.85, "lower_mark_eV": -8.0, "upper_mark_eV": -1.9}, "Tl 6p": {"electrons_per_atom": 1.3, "centre_eV": null, "lower_mark_eV": null, "upper_mark_eV": -1.2}, "Te 5s": {"electrons_per_atom": 1.8, "centre_eV": -11.1, "lower_mark_eV": -12.4, "upper_mark_eV": -7.5}, "Te 5p": {"electrons_per_atom": 4.4, "centre_eV": -2.4, "lower_mark_eV": -5.9, "upper_mark_eV": -1.0}}, "states_at_the_fermi_level_per_eV_per_atom": 0.091, "mean_states_per_eV_per_atom_in_ranges_from_the_fermi_level": {"−1.5 to 0 eV": 0.36, "−0.3 to 0 eV": 0.058, "0 to 0.3 eV": 0.12, "0 to 1.5 eV": 0.41}, "shares_at_the_fermi_level_percent": {"Tl 6p": 44, "Te 5p": 27, "Tl 6s": 6, "Te 5s": 1, "the rest": 22}, "states_at_the_fermi_level_per_eV_per_atom_of_its_element": {"Hg 5d": 0.002, "Tl 6s": 0.01, "Tl 6p": 0.073, "Te 5s": 0.002, "Te 5p": 0.09}}, "structure": {"cell": {"a": 5.028, "b": 5.279, "c": 13.836, "alpha": 83.16, "beta": 79.67, "gamma": 89.87}, "sites": [["Hg", "2i", 0.4638, 0.276, 0.0723], ["Tl", "2i", 0.0847, 0.5169, 0.8307], ["Tl", "2i", 0.2793, 0.3562, 0.4406], ["Tl", "2i", 0.3771, 0.8481, 0.2447], ["Te", "1a", 0, 0, 0], ["Te", "2i", 0.1826, -0.0345, 0.6354]], "relaxed_in": "r²SCAN+rVV10", "starting_structure": "a calculated one from the Alexandria database"}, "ground_state": {"method": "r²SCAN+rVV10", "program": "our DFT code", "energy_above_hull_meV_per_atom": 64, "magnetic_order": "none"}, "notes_on_the_results": {"notes": ["Part of Tl 6p lies far down, among the s bands, which pull its lower mark down to −10.1 eV, and can pull its centre too, which comes out at −3.94 eV, so neither is given as a value.", "Within 1.5 eV of the Fermi level the density of states, per eV and atom and averaged over about 0.1 eV, is highest (0.71) at −1.15 eV. Within 1.5 eV of the Fermi level it is lowest (0.053) at −0.20 eV.", "The remaining notes are on the crystal's structure and ground state.", "The crystal's relaxation moved far from the starting structure."]}, "run_times": {"this_property": ["Our DFT code, r²SCAN+rVV10 single point with density of states (11 atoms, 147 k-points, 845-point k-mesh for the density of states): 2.0 min on 16 vCPUs (Intel Xeon)."]}}